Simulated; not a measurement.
{"formula": "V5Fe6Al", "space_group": "Immm", "property": "orbital make-up of the electronic states", "method": {"name": "r²SCAN, with Löwdin's projections of the states", "program": "our DFT code", "known_error": "In our tests on 61 crystals, our DFT code and VASP agreed within 0.05 eV on a centre and 1 point on a share nine times in ten, but another choice of orbitals often changes a share by 10 to 60% of itself, and typically moves a centre by 0.1 eV, or by 0.3 for an early metal's d and 0.7 for a metal's p."}, "notes": ["Our DFT code projects the states on free atoms' orbitals, made orthogonal by Löwdin's method, and our own script averages over energy, so counts and shares are approximate.", "A shell's centre is the mean energy of the middle 80% of its filled states, over all its element's atoms, and its marks are the means around their 10% and 90% points. Its count includes its share of the bonds, so a formally empty shell has one too.", "Energies are from the Fermi level, and states are counted down to −12 eV, or −17 for V 3d and Al 3p. A shell may have gaps between its marks, so its centre is a mean and needn't be a level. Weight in a distant band can pull a mark far out, and the centre too.", "Densities of states are of both spins, and are converged to about 5%, except beside narrow peaks and in dips. Those at the Fermi level are averaged over about 0.1 eV, so beside a steep edge they take in its tail.", "The rest of the states lies in shells that aren't named, such as most elements' outer s, or in no orbital, as between the atoms. Most metals' empty p shells aren't projected on, so their neighbours' counts and shares take in part of that weight.", "The remaining notes are on the crystal's structure and ground state.", "r²SCAN puts the magnetic metals Cr, Fe and Co too low in energy beside many of their compounds, so one that has been made can seem unstable, most of all where that element is among its competing phases.", "r²SCAN can give a metal moments that are too large, or that the real one lacks, and can choose the wrong order."], "structure": {"cell": {"a": 4.149, "b": 5.857, "c": 12.375}, "sites": [["V", "2a", 0, 0, 0], ["V", "4i", 0, 0, 0.3372], ["V", "4j", 0.5, 0, 0.1676], ["Fe", "4h", 0, 0.2596, 0.5], ["Fe", "8l", 0, 0.2452, 0.1704], ["Al", "2d", 0.5, 0, 0.5]], "relaxed_in": "r²SCAN", "starting_structure": "a calculated one from the Alexandria database"}, "values": {"filled_shells": {"V 3d": {"electrons_per_atom": 3.9, "centre_eV": -2.45, "lower_mark_eV": -4.3, "upper_mark_eV": -0.8}, "Fe 3d": {"electrons_per_atom": 6.8, "centre_eV": -2.82, "lower_mark_eV": -4.3, "upper_mark_eV": -0.9}, "Al 3p": {"electrons_per_atom": 2.8, "centre_eV": -3.52, "lower_mark_eV": -6.0, "upper_mark_eV": -0.9}}, "states_at_the_fermi_level_per_eV_per_atom": 0.9, "mean_states_per_eV_per_atom_in_ranges_from_the_fermi_level": {"−1.5 to 0 eV": 0.78, "−0.3 to 0 eV": 0.89, "0 to 0.3 eV": 0.82, "0 to 1.5 eV": 1.25}, "shares_at_the_fermi_level_percent": {"Fe 3d": 59, "V 3d": 30, "Al 3p": 2, "the rest": 9}, "states_at_the_fermi_level_per_eV_per_atom_of_its_element": {"V 3d": 0.65, "Fe 3d": 1.06, "Al 3p": 0.22}}, "ground_state": {"method": "r²SCAN", "program": "our DFT code", "energy_above_hull_meV_per_atom": 71, "magnetic_order": "ferrimagnetic"}, "notes_on_the_results": {"notes": ["Within 1.5 eV of the Fermi level the density of states, per eV and atom and averaged over about 0.1 eV, is highest (1.79) at the upper end of that range. Within 1.5 eV of the Fermi level it is lowest (0.45) at −0.50 eV."]}, "run_times": {"this_property": ["Our DFT code, r²SCAN single point with density of states (12 atoms, 9×9×9 k-mesh, 17×17×17 k-mesh for the density of states, spin-polarised): 3.2 min on 16 vCPUs (AMD EPYC)."]}}